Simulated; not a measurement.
{"formula": "CdAlIO6", "space_group": "P-31c", "property": "lattice thermal conductivity", "of": {"temperature_K": 600}, "method": {"name": "the phonons' Boltzmann equation with three-phonon, four-phonon and isotope scattering, and wave-like tunnelling between branches, on forces from r²SCAN", "program": "The DFT code, phono3py 4.13 and FourPhonon 1.3, with our own scripts for the force constants", "known_error": "In our test of r²SCAN near 300 K on 44 crystals that are bonded in three dimensions, it lay typically 13% above single crystals' measured values and 50% above polycrystals', and one in ten was off by a factor of 2."}, "notes": ["The crystal is taken as perfectly ordered, and any mixing of its elements on one kind of site, as in a solid solution, would usually lower the conductivity, and greatly if their masses differ widely.", "The conductivity is a mean over directions, for the perfect lattice as it is at 0 K, whether or not that survives to this temperature.", "The force constants were fitted to the forces in 78 randomly displaced supercells, with Born charges found by perturbation theory with r²SCAN.", "The strongest bonds set the cubic forces' share, which says little of a loosely held atom.", "The carriers' medians are weighted by the heat that each mode carries, and that of the free path needn't be the product of the other two. These medians follow whichever modes still carry the heat, so more scattering can raise them.", "Branches are counted from the lowest at each wavevector.", "The phonons' mesh has 405 wavevectors, and a listed mode's share of the heat is that of all its equivalent wavevectors together. The modes nearest Γ also stand for the longer waves that the mesh misses, so their shares, and those of the lowest frequencies, depend on the mesh.", "Tunnelling between branches is in the conductivity, and is left out of the shares of the heat and of the medians.", "Wavevectors q are in the reciprocal axes of the conventional cell.", "The values leave out spin–orbit coupling.", "The remaining notes are on the crystal's structure and ground state.", "The gap in r²SCAN is typically 20 to 30% too narrow, by our tests."], "structure": {"cell": {"a": 5.004, "c": 9.73}, "sites": [["Cd", "2b", 0, 0, 0], ["Al", "2c", "1/3", "2/3", 0.25], ["I", "2d", "2/3", "1/3", 0.25], ["O", "12i", 0.0034, 0.3732, 0.643]], "relaxed_in": "r²SCAN", "starting_structure": "a calculated one from the Alexandria database"}, "values": {"conductivity_W_per_m_K": 4.1, "conductivity_by_axis_W_per_m_K": {"a": 4.8, "b": 4.8, "c": 2.6}, "isotopically_pure_conductivity_W_per_m_K": 4.1, "conductivity_in_100_nm_grains_W_per_m_K": 3.3, "conductivity_by_axis_within_one_100_nm_grain_W_per_m_K": {"a": 4.0, "b": 4.0, "c": 2.0}, "frequency_below_which_heat_is_carried_in_100_nm_grains_cm-1": {"50%": 85, "90%": 342}, "percent_of_heat_by_the_lowest_three_branches_in_100_nm_grains": 51, "lattice_thermal_diffusivity_mm2_per_s": 1.3, "isochoric_heat_capacity_MJ_per_m3_K": 3.19, "heat_carriers": {"median_free_path_nm": 15, "median_speed_km_per_s": 3.0, "median_lifetime_ps": 4.7, "percent_of_heat_capacity_that_carries_half_the_heat": 1.2}, "frequency_below_which_heat_is_carried_cm-1": {"50%": 70, "90%": 279}, "percent_of_heat_by_frequency_cm-1": {"0 to 50": 18, "50 to 100": 48, "100 to 150": 12, "150 to 200": 7, "200 to 250": 3, "250 to 300": 2, "300 to 350": 2, "350 to 400": 2, "400 to 450": 1, "over 450": 4}, "percent_of_heat_by_branch": {"1": 17, "2": 18, "3": 24, "4": 4, "5": 7, "6": 2, "7 to 54": 28}, "modes_that_carry_the_most_heat": [{"branch": 3, "at": "q = (1/9, 0, 0)", "equivalent_wavevectors": 6, "frequency_cm-1": 60, "speed_km_per_s": 6.6, "lifetime_ps": 14, "percent_of_heat": 9.5}, {"branch": 3, "at": "q = (1/9, 0, 1/5)", "equivalent_wavevectors": 12, "frequency_cm-1": 66, "speed_km_per_s": 6.1, "lifetime_ps": 7.3, "percent_of_heat": 6.6}, {"branch": 1, "at": "q = (1/9, 0, 1/5)", "equivalent_wavevectors": 12, "frequency_cm-1": 36, "speed_km_per_s": 3.2, "lifetime_ps": 15, "percent_of_heat": 3.8}, {"branch": 3, "at": "q = (0, 0, 1/5)", "equivalent_wavevectors": 2, "frequency_cm-1": 35, "speed_km_per_s": 5.1, "lifetime_ps": 31, "percent_of_heat": 3.4}, {"branch": 2, "at": "q = (1/9, 0, 1/5)", "equivalent_wavevectors": 12, "frequency_cm-1": 37, "speed_km_per_s": 3.5, "lifetime_ps": 10, "percent_of_heat": 3.1}, {"branch": 2, "at": "q = (1/9, 0, 0)", "equivalent_wavevectors": 6, "frequency_cm-1": 33, "speed_km_per_s": 3.7, "lifetime_ps": 13, "percent_of_heat": 2.7}, {"branch": 2, "at": "q = (1/9, 0, 2/5)", "equivalent_wavevectors": 12, "frequency_cm-1": 53, "speed_km_per_s": 3.0, "lifetime_ps": 11, "percent_of_heat": 1.9}, {"branch": 5, "at": "q = (1/9, 0, 2/5)", "equivalent_wavevectors": 12, "frequency_cm-1": 84, "speed_km_per_s": 4.9, "lifetime_ps": 3.5, "percent_of_heat": 1.6}], "heat_capacity_weighted_anharmonic_linewidth_percent_of_frequency": 2.2, "cubic_forces_at_classical_thermal_displacements_percent_of_harmonic": 17, "four_phonon_percent_of_heat_carrying_phonons_scattering": 10, "tunnelling_percent_of_conductivity": 10}, "ground_state": {"method": "r²SCAN", "program": "dft", "energy_above_hull_meV_per_atom": 0, "magnetic_order": "none"}, "notes_on_the_results": {"notes": ["The conductivity would be 12% higher without four-phonon scattering, and unchanged in the relaxation-time approximation.", "Our own correction for the longest sound waves, which phono3py's mesh samples poorly, gives 12% of the conductivity.", "The grains' walls are taken to scatter every phonon. The conductivity in grains includes 0.41 W/(m K) of tunnelling, which was calculated again with the walls' scattering added to the modes' widths. The values by axis within one grain include tunnelling.", "Tunnelling isn't calculated again for the mean values without four-phonon scattering and with one isotope of each element, but is held at 0.41 W/(m K).", "By the fitted force constants, the lowest optical mode at Γ is 76 cm⁻¹, moving the atoms mostly perpendicular to c, with 51% of its kinetic energy on I, 38% on O and 11% on Al; and the lowest mode of the waves that double the cell, at A, is 46 cm⁻¹, moving the atoms mostly perpendicular to c, with 37% of its kinetic energy on I, 28% on O and 27% on Cd. A mode can be low because its atoms are heavy, so these shares needn't show which atom is held most loosely.", "A separate calculation of its harmonic spectrum, by frozen waves, found no imaginary mode at its own wavevectors."]}, "run_times": {"this_property": ["Drawing of randomly displaced supercells: 2 s on 4 vCPUs (AMD EPYC).", "r²SCAN single point, 76 runs: from 6 s (72 atoms, 6 k-points) to 35 s (90 atoms, 2×2×2 k-mesh) on 16 vCPUs, summing to 21 min.", "r²SCAN single point, 6 runs (54 atoms, 6 k-points): 33 to 63 s each on 4 vCPUs (Intel Xeon), summing to 4.4 min.", "r²SCAN DFPT permittivity and Born charges with their ground state (18 atoms, 75 k-points, further k-points of its own for the field's response): 25 s on 16 vCPUs (Intel Xeon).", "phono3py and FourPhonon, phonon Boltzmann transport with three-phonon scattering and randomly sampled four-phonon processes, after a fit of force constants to given forces (18 atoms, 405 three-phonon q-points): 3.4 min on 16 vCPUs (Intel Xeon).", "Together these used 6.8 vCPU-hours."]}}